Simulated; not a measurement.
{"formula": "K2LiSrCl5", "space_group": "Cmc2_1", "property": "relaxed structure and formation energy", "method": {"name": "r²SCAN+rVV10", "program": "dft"}, "notes": ["The hull is built from a list of measured and predicted phases of these elements, in the same method. Most of those were relaxed by a learned potential and then loosely by DFT, which in a few left the potential's cell as it was.", "A label such as K1 counts that element's sites, in the structure's order.", "The formation energy is relative to bcc K, bcc Li, fcc Sr (ferromagnetic in r²SCAN+rVV10, unlike the real metal; the moments lower that metal by about 8 meV per Sr atom) and Cl₂ molecules.", "Our list of phases has no other structure of this formula, so none was compared.", "The gap of a halide in r²SCAN+rVV10 is typically 25 to 35% too narrow, by our tests."], "caution": "Some of these results are doubtful; see the notes after them.", "values": {"formation_energy_eV_per_atom": -2.449, "energy_above_hull_meV_per_atom": 24, "cohesive_energy_eV_per_atom": 3.78, "band_gap_eV": 5.71, "gap_is_direct": true, "least_direct_gap_eV": 5.71, "density_g_per_cm3": 2.42, "volume_Å3_per_atom": 26.64, "magnetic_order": "none", "dimensions_of_bonding": 3, "is_polar": true, "nearest_neighbours_Å": {"Li–Cl": 2.32, "Sr–Cl": 2.86, "K–Cl": 3.05}, "neighbours": {"K1": "8 Cl at 3.09 to 3.38 Å", "K2": "8 Cl (7 at 3.05 to 3.30 and 1 at 3.75 Å) and 2 Li at 3.68 Å [1 more Cl at 4.11 Å]", "Li": "4 Cl (1 at 2.32, 2 at 2.40 and 1 at 2.45 Å) [LiCl₄ tetrahedron, angles 100 to 125°]", "Sr": "6 Cl (2 at 2.86 and 4 at 2.88 Å) [SrCl₆ octahedron, angles 84 to 96°]", "Cl1": "2 Li at 2.40 Å (125° apart), 1 Sr at 2.88 Å and 2 K at 3.35 and 3.75 Å", "Cl2 and Cl3": "2 Sr at 2.86 to 2.88 Å (95 to 96° apart) and 3 K at 3.23 to 3.38 Å", "Cl4": "1 Li at 2.45 Å, 1 Sr at 2.88 Å and 4 K (2 at 3.23 and 2 at 3.30 Å)", "Cl5": "1 Li at 2.32 Å and 4 K (2 at 3.05 and 2 at 3.09 Å)"}, "lowest_mixture_of_other_formulas": [{"formula": "KSr2Cl5", "space_group": "P2_1/c", "share_of_atoms": 0.444, "formation_energy_eV_per_atom": -2.785, "structure_is_from": "the Materials Project"}, {"formula": "KCl", "space_group": "Fm-3m", "share_of_atoms": 0.333, "formation_energy_eV_per_atom": -2.288, "structure_is_from": "the Materials Project"}, {"formula": "LiCl", "space_group": "Fm-3m", "share_of_atoms": 0.222, "formation_energy_eV_per_atom": -2.126, "structure_is_from": "the Materials Project"}], "energy_above_that_mixture_meV_per_atom": 24}, "structure": {"cell": {"a": 4.251, "b": 17.743, "c": 12.717}, "sites": [["K", "4a", 0, 0.1078, 0], ["K", "4a", 0, 0.1225, 0.3863], ["Li", "4a", 0, 0.4983, 0.2252], ["Sr", "4a", 0, 0.2039, 0.6863], ["Cl", "4a", 0, 0.0428, 0.6596], ["Cl", "4a", 0, 0.2909, 1.0341], ["Cl", "4a", 0, 0.3009, 0.337], ["Cl", "4a", 0, 0.3662, 0.6882], ["Cl", "4a", 0, 0.5003, 0.9072]], "relaxed_in": "r²SCAN+rVV10", "before_relaxation": {"source": "a calculated one from the Alexandria database", "space_group": "Cmc2_1", "cell": {"a": 4.316, "b": 18.149, "c": 13.743}, "sites": [["K", "4a", 0, 0.0936, 0], ["K", "4a", 0, 0.1254, 0.3293], ["Li", "4a", 0, 0.45, 0.2421], ["Sr", "4a", 0, 0.1998, 0.6337], ["Cl", "4a", 0, 0.0406, 0.6604], ["Cl", "4a", 0, 0.29, 0.9915], ["Cl", "4a", 0, 0.3151, 0.2754], ["Cl", "4a", 0, 0.3554, 0.6584], ["Cl", "4a", 0, 0.495, 0.8938]]}}, "notes_on_the_results": {"notes": ["DFT reaches this structure both by itself and after a learned potential has taken the relaxation's first steps. No distortion of lower symmetry was looked for, except any that an order of spins or orbitals brings, so the crystal may be unstable against one.", "The crystal's relaxation moved far from the starting structure.", "Through its 4 Cl, Li shares corners with 2 Li (Li–Cl–Li 125°) and 3 Sr. Through its 6 Cl, Sr shares edges with 2 Sr, and corners with 3 Li. That count leaves out K.", "No moments survive from a start with parallel spins.", "The band gap is direct, at the zone-boundary point k = (0, 1, 0). The valence bands are as high at Γ, to within 0.01 eV. Here k is in the reciprocal axes of the conventional cell."], "on_the_method": {"known_error": "On compounds with a large volume per atom in our tests, it missed measured formation enthalpies by 0.06 eV per atom and volumes by 1.7% on average. Its competing phases and elements may have used any of our builds. Put on one zero, their energies agreed within 0.13 meV per atom in nine of ten, but about one magnetic run in fifty ended in another state."}}, "run_times": {"relaxation_and_ground_state": ["The learned potential PET-MAD, first guess at the structure, which DFT may not use (18 atoms): 12 s on 4 vCPUs (AMD EPYC).", "r²SCAN+rVV10 single point, 2 runs (18 atoms, 20 k-points, spin-polarised): 51 to 54 s each on 4 vCPUs (Intel Xeon).", "r²SCAN+rVV10 single point (18 atoms, 96 k-points): 18 s on 16 vCPUs (Intel Xeon).", "r²SCAN+rVV10 relaxation, 3 runs (18 atoms, 20 k-points): from 14 s (2 steps) to 28 s (8 steps) on 16 vCPUs (Intel Xeon), summing to 65 s.", "r²SCAN+rVV10 single point with band energies (18 atoms, 24 k-points, bands at 48 k-points): 16 s on 16 vCPUs (Intel Xeon).", "r²SCAN+rVV10 single point with band energies (18 atoms, 24 k-points, bands at 9 k-points): 38 s on 4 vCPUs (Intel Xeon).", "Together these used 37 vCPU-minutes."]}}